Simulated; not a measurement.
{"material": "V₃Pd on H-terminated diamond(110)", "family": "contacts to diamond", "design": {"semiconductor": "diamond", "face": "(110)", "contact": "V3Pd", "termination": "H"}, "name": "V₃Pd on H-terminated diamond(110)", "semiconductor": "diamond", "semiconductor_face": "(110)", "contact": "V3Pd", "contact_structure": "relaxed from COD 1523039", "contact_space_group": "Pm-3n", "spin": "none, so any magnetic order is left out", "terminating_element": "H", "segregated_element": null, "method": "Periodic cells of alternating semiconductor and contact, each with two interfaces and its own orientation of the contact, which takes the strain. The learned potential PET-MAD chose each cell's endings and arrangement. Our DFT code then relaxed all but the semiconductor's middle in r²SCAN (PAW, 480 eV). A barrier joins r²SCAN's Fermi level to the bulk's HSE06 band edges through the electrostatic potential in that middle, with spin–orbit coupling in the valence edge. It and the interface energy are means of the cell's two interfaces. The interface energy is against the bulk semiconductor and the strained contact, whose strain energy is the learned potential's, at the chemical potentials given, which are in the middle of any range that is left free, and against the pure element for any added atoms. That with no reservoir has each cell at the potentials that favour it least, of those that the two crystals allow. A relaxation has settled once its forces are under 0.12 eV/Å and the next step promises under 0.03 eV, or once they are under 0.35 eV/Å and two steps have gained under 0.03 eV.", "check_against_measurements": {"summary": "This method failed its comparison with measurements on such contacts. Against published hole barriers of 38 contacts on bare or terminated diamond, it was 0.62 eV off (root mean square), and 0.31 eV too high on average. The difference between two contacts or terminations was 0.66 eV off, which ties with the 0.67 eV of predicting none. Compounds and interface energies are unchecked. That comparison came before terminated faces were made to keep their order, and a rerun of most of those cases was no better. The calculated gap is 5.30 eV, against a measured 5.47 (as quoted by Baumann and Nemanich, Journal of Applied Physics 83, 2072, 1998). So these values are this method's, and aren't known to be a real contact's.", "properties": {}}, "notes": ["every interface is clean and at 0 K; the search lets the outer 3 to 4 Å of each crystal mix, which for a reactive metal can take up most or all of the contact, as that may be only 11 Å thick", "the search is short and can miss the lowest arrangement, and the barriers have no image lowering or band bending", "the k-mesh is shifted to leave out the zone's centre, so states at a band's very edge aren't sampled; a negative barrier means that the Fermi level lies in the band, and its size is rough", "VASP supplied the band edges' small steps from the k-mesh to the true extrema, and the spin–orbit shift", "each face has one terminating atom for each of its outer atoms, and the search favoured arrangements that keep that layer on it under the contact"], "caution": "Some of these results are doubtful; see the notes after them.", "electron_barrier_eV": 4.81, "hole_barrier_eV": 0.48, "hse06_band_gap_eV": 5.3, "interface_energy_J_per_m2": 1.46, "interface_energy_with_no_reservoir_J_per_m2": 1.54, "values_are": "means over the cells", "cells_without_a_result": 0, "barrier_standard_error_eV": 0.1, "barrier_standard_error_is": "from the 0.14 eV by which such a contact's cells usually scatter", "chemical_potentials_against_the_elements_eV": {"C": 0.0, "V": -0.09, "Pd": -0.28}, "cells": [{"contact_face": "(210)", "contact_strains_percent": [5.3, -0.1], "area_angstrom2": 53.8, "formula": "C192H24Pd13V36", "electron_barrier_eV": 4.83, "hole_barrier_eV": 0.47, "interface_energy_J_per_m2": 1.48, "k_mesh": [6, 4, 1], "largest_force_eV_per_angstrom": 0.266, "relaxation_settled": true, "thickest_mixed_layer_angstrom": 0.0, "contact_atoms": 49, "contact_atoms_over_3.6_angstrom_from_the_semiconductors": 47, "structure_from_the_learned_potential": {"lattice_angstrom": [[5.035, 0.0, 0.0], [0.0, 10.682, 0.0], [-0.088, -0.052, 37.123]], "species": ["Pd", "V", "V", "V", "V", "V", "Pd", "V", "V", "V", "V", "V", "Pd", "V", "Pd", "H", "H", "H", "H", "H", "H", "H", "H", "H", "H", "H", "H", "C", "C", "C", "C", "C", "C", "C", "C", "C", "C", "C", "C", "C", "C", "C", "C", "C", "C", "C", "C", "C", "C", "C", "C", "C", "C", "C", "C", "C", "C", "C", "C", "C", "C", "C", "C", "C", "C", "C", "C", "C", "C", "C", "C", "C", "C", "C", "C", "C", "C", "C", "C", "C", "C", "C", "C", "C", "C", "C", "C", "C", "C", "C", "C", "C", "C", "C", "C", "C", "C", "C", "C", "C", "C", "C", "C", "C", "C", "C", "C", "C", "C", "C", "C", "C", "C", "C", "C", "C", "C", "C", "C", "C", "C", "C", "C", "C", "C", "C", "C", "C", "C", "C", "C", "C", "C", "C", "C", "C", "C", "C", "C", "C", "C", "C", "C", "C", "C", "C", "C", "C", "C", "C", "C", "C", "C", "C", "C", "C", "C", "C", "C", "C", "C", "C", "C", "C", "C", "C", "C", "C", "C", "C", "C", "C", "C", "C", "C", "C", "C", "C", "C", "C", "C", "C", "C", "C", "C", "C", "C", "C", "C", "C", "C", "C", "C", "C", "C", "C", "C", "C", "C", "C", "C", "C", "C", "C", "C", "C", "C", "C", "C", "C", "C", "C", "C", "C", "C", "C", "C", "C", "C", "H", "H", "H", "H", "H", "H", "H", "H", "H", "H", "H", "H", "Pd", "V", "Pd", "V", "V", "V", "V", "V", "Pd", "V", "V", "V", "V", "V", "Pd", "V", "Pd", "V", "V", "V", "V", "Pd", "V", "V", "Pd", "V", "V", "V", "V", "Pd", "V", "V", "Pd", "V"], "cartesian_positions_angstrom": [[2.565, 3.84, -15.556], [2.57, 1.205, -15.346], [1.316, 9.225, -15.355], [3.822, 9.225, -15.355], [2.568, 6.565, -15.372], [0.051, 2.82, -14.948], [0.049, 7.055, -14.248], [0.045, 0.641, -13.853], [2.566, 7.616, -13.514], [1.411, 4.92, -13.486], [3.729, 4.915, -13.489], [2.568, 2.363, -13.403], [2.561, 10.361, -13.116], [0.04, 9.446, -13.079], [0.047, 2.905, -12.397], [2.532, 10.367, -10.333], [1.271, 8.332, -10.331], [-0.01, 10.368, -10.336], [0.002, 6.791, -10.343], [3.765, 8.325, -10.323], [2.518, 3.237, -10.329], [3.771, 4.77, -10.332], [1.258, 1.198, -10.324], [2.515, 6.81, -10.32], [1.259, 4.77, -10.329], [3.781, 1.207, -10.332], [-0.001, 3.278, -10.301], [-0.001, 9.771, -9.411], [3.777, 8.92, -9.404], [1.262, 8.923, -9.408], [-0.004, 6.213, -9.412], [2.523, 9.774, -9.408], [1.255, 1.794, -9.404], [3.772, 5.358, -9.408], [1.254, 5.359, -9.405], [2.513, 6.211, -9.404], [3.774, 1.792, -9.406], [2.515, 2.648, -9.406], [-0.005, 2.639, -9.388], [-0.002, 7.128, -8.181], [1.26, 8.009, -8.182], [0.002, 0.002, -8.179], [2.517, 7.127, -8.177], [3.775, 8.006, -8.176], [2.519, 0.003, -8.177], [2.514, 3.559, -8.176], [1.254, 4.443, -8.177], [3.773, 4.444, -8.179], [1.261, 0.885, -8.175], [3.777, 0.885, -8.176], [-0.005, 3.561, -8.172], [5.03, 9.791, -6.918], [0.001, 6.233, -6.921], [2.516, 6.23, -6.918], [1.256, 8.902, -6.919], [2.517, 9.79, -6.92], [3.774, 8.901, -6.92], [1.258, 5.339, -6.92], [2.516, 2.668, -6.915], [3.776, 1.776, -6.916], [3.778, 5.34, -6.922], [1.256, 1.776, -6.916], [-0.002, 2.666, -6.912], [2.516, 7.12, -5.661], [1.257, 8.011, -5.663], [0.0, 7.121, -5.663], [-0.002, -0.002, -5.66], [1.258, 4.449, -5.662], [2.517, -0.001, -5.661], [3.776, 0.889, -5.659], [3.777, 8.013, -5.661], [1.256, 0.886, -5.659], [3.775, 4.448, -5.662], [2.515, 3.557, -5.657], [5.035, 3.558, -5.657], [2.518, 2.667, -4.403], [5.032, 6.231, -4.407], [1.258, 5.343, -4.407], [3.777, 1.778, -4.402], [1.259, 1.778, -4.404], [2.519, 9.792, -4.404], [2.518, 6.23, -4.402], [1.259, 8.902, -4.407], [3.775, 5.34, -4.404], [0.0, 2.668, -4.4], [-0.0, 9.793, -4.404], [3.778, 8.901, -4.401], [0.0, 7.121, -3.147], [3.777, 4.451, -3.147], [0.0, 0.0, -3.147], [3.777, 8.011, -3.147], [0.0, 3.561, -3.147], [3.777, 0.89, -3.147], [2.518, 7.121, -3.147], [1.259, 4.451, -3.147], [2.518, 0.0, -3.147], [1.259, 8.011, -3.147], [2.518, 3.561, -3.147], [1.259, 0.89, -3.147], [1.259, 8.902, -1.888], [0.0, 6.231, -1.888], [1.259, 1.78, -1.888], [0.0, 9.792, -1.888], [1.259, 5.341, -1.888], [0.0, 2.67, -1.888], [3.777, 8.902, -1.888], [2.518, 6.231, -1.888], [3.777, 1.78, -1.888], [2.518, 9.792, -1.888], [3.777, 5.341, -1.888], [2.518, 2.67, -1.888], [2.518, 0.0, -0.629], [1.259, 8.011, -0.629], [2.518, 3.561, -0.629], [1.259, 0.89, -0.629], [2.518, 7.121, -0.629], [1.259, 4.451, -0.629], [0.0, 0.0, -0.629], [3.777, 8.011, -0.629], [0.0, 3.561, -0.629], [3.777, 0.89, -0.629], [0.0, 7.121, -0.629], [3.777, 4.451, -0.629], [3.777, 1.78, 0.629], [2.518, 9.792, 0.629], [3.777, 5.341, 0.629], [2.518, 2.67, 0.629], [3.777, 8.902, 0.629], [2.518, 6.231, 0.629], [1.259, 1.78, 0.629], [0.0, 9.792, 0.629], [1.259, 5.341, 0.629], [0.0, 2.67, 0.629], [1.259, 8.902, 0.629], [0.0, 6.231, 0.629], [0.0, 3.561, 1.888], [3.777, 0.89, 1.888], [0.0, 7.121, 1.888], [3.777, 4.451, 1.888], [0.0, 0.0, 1.888], [3.777, 8.011, 1.888], [2.518, 3.561, 1.888], [1.259, 0.89, 1.888], [2.518, 7.121, 1.888], [1.259, 4.451, 1.888], [2.518, 0.0, 1.888], [1.259, 8.011, 1.888], [1.259, 5.341, 3.147], [0.0, 2.67, 3.147], [1.259, 8.902, 3.147], [0.0, 6.231, 3.147], [1.259, 1.78, 3.147], [0.0, 9.792, 3.147], [3.777, 5.341, 3.147], [2.518, 2.67, 3.147], [3.777, 8.902, 3.147], [2.518, 6.231, 3.147], [3.777, 1.78, 3.147], [2.518, 9.792, 3.147], [5.035, 7.119, 4.401], [2.518, 3.556, 4.406], [5.035, 3.558, 4.404], [2.518, 7.122, 4.404], [-0.0, 0.002, 4.403], [1.257, 8.012, 4.402], [3.776, 0.891, 4.405], [1.26, 4.447, 4.401], [1.258, 0.892, 4.404], [2.516, 0.003, 4.403], [3.778, 8.013, 4.403], [3.776, 4.447, 4.405], [-0.001, 6.229, 5.659], [1.258, 1.78, 5.663], [2.519, 2.666, 5.662], [2.52, 6.231, 5.66], [-0.002, 2.669, 5.663], [1.258, 8.904, 5.66], [3.776, 1.777, 5.663], [1.262, 5.338, 5.659], [3.775, 5.338, 5.66], [2.518, 9.795, 5.661], [5.034, 9.796, 5.66], [3.776, 8.904, 5.658], [5.036, 7.122, 6.915], [1.259, 8.013, 6.917], [1.257, 0.891, 6.921], [1.26, 4.451, 6.92], [2.517, 7.12, 6.918], [2.517, -0.0, 6.923], [2.517, 3.557, 6.918], [3.776, 4.45, 6.92], [3.777, 0.889, 6.92], [5.037, 3.561, 6.921], [3.777, 8.013, 6.914], [5.035, -0.002, 6.921], [-0.001, 6.226, 8.174], [1.258, 8.905, 8.176], [1.258, 5.347, 8.177], [3.778, 5.345, 8.178], [2.519, 6.227, 8.179], [2.517, 9.783, 8.178], [3.778, 8.905, 8.175], [0.001, 2.669, 8.182], [2.516, 2.663, 8.18], [1.256, 1.782, 8.182], [0.001, 9.787, 8.18], [3.779, 1.784, 8.179], [0.002, 7.146, 9.391], [1.259, 7.994, 9.404], [3.774, 4.432, 9.406], [2.516, 7.139, 9.405], [1.259, 4.436, 9.407], [3.777, 7.993, 9.402], [2.515, 3.58, 9.406], [-0.0, 3.583, 9.413], [2.519, 0.013, 9.409], [0.003, 0.018, 9.412], [1.262, 0.871, 9.412], [3.778, 0.868, 9.407], [5.039, 6.513, 10.307], [3.773, 5.027, 10.326], [1.262, 8.587, 10.324], [1.268, 5.03, 10.329], [3.783, 8.587, 10.323], [2.522, 2.99, 10.328], [2.511, 6.553, 10.33], [2.522, 10.101, 10.333], [0.003, 3.003, 10.343], [1.272, 1.467, 10.332], [0.004, 10.103, 10.337], [3.768, 1.465, 10.326], [-0.038, 6.865, 12.396], [-0.039, 0.33, 13.057], [2.48, 10.11, 13.1], [2.479, 7.428, 13.396], [1.33, 4.862, 13.476], [3.632, 4.866, 13.481], [2.478, 2.161, 13.508], [-0.038, 9.156, 13.839], [-0.042, 2.724, 14.245], [-0.042, 6.97, 14.942], [2.478, 3.217, 15.366], [1.23, 0.56, 15.345], [3.734, 0.559, 15.348], [2.48, 8.582, 15.338], [2.475, 5.946, 15.55], [-0.039, 4.841, 15.93], [-0.04, 9.13, 16.453], [-0.04, 2.682, 16.928], [2.48, 9.62, 17.455], [1.216, 7.022, 17.575], [3.743, 7.02, 17.575], [2.478, 1.597, 17.456], [2.48, 4.283, 17.541], [-0.037, 0.594, 18.008], [-0.04, 4.869, 18.559], [-0.038, 9.14, 19.106], [2.481, 5.454, 19.573], [1.217, 2.716, 19.539], [3.744, 2.714, 19.539], [2.479, 8.14, 19.66], [2.482, 10.798, 19.663], [-0.036, 7.052, 20.19], [-0.038, 0.605, 20.662], [-0.039, 4.892, 21.185]]}, "structure_relaxed_in_r2scan": {"lattice_angstrom": [[5.035, 0.0, 0.0], [0.0, 10.682, 0.0], [-0.098, -0.12, 37.267]], "species": ["Pd", "V", "V", "V", "V", "V", "Pd", "V", "V", "V", "V", "V", "Pd", "V", "Pd", "H", "H", "H", "H", "H", "H", "H", "H", "H", "H", "H", "H", "C", "C", "C", "C", "C", "C", "C", "C", "C", "C", "C", "C", "C", "C", "C", "C", "C", "C", "C", "C", "C", "C", "C", "C", "C", "C", "C", "C", "C", "C", "C", "C", "C", "C", "C", "C", "C", "C", "C", "C", "C", "C", "C", "C", "C", "C", "C", "C", "C", "C", "C", "C", "C", "C", "C", "C", "C", "C", "C", "C", "C", "C", "C", "C", "C", "C", "C", "C", "C", "C", "C", "C", "C", "C", "C", "C", "C", "C", "C", "C", "C", "C", "C", "C", "C", "C", "C", "C", "C", "C", "C", "C", "C", "C", "C", "C", "C", "C", "C", "C", "C", "C", "C", "C", "C", "C", "C", "C", "C", "C", "C", "C", "C", "C", "C", "C", "C", "C", "C", "C", "C", "C", "C", "C", "C", "C", "C", "C", "C", "C", "C", "C", "C", "C", "C", "C", "C", "C", "C", "C", "C", "C", "C", "C", "C", "C", "C", "C", "C", "C", "C", "C", "C", "C", "C", "C", "C", "C", "C", "C", "C", "C", "C", "C", "C", "C", "C", "C", "C", "C", "C", "C", "C", "C", "C", "C", "C", "C", "C", "C", "C", "C", "C", "C", "C", "C", "C", "C", "C", "C", "C", "C", "H", "H", "H", "H", "H", "H", "H", "H", "H", "H", "H", "H", "Pd", "V", "Pd", "V", "V", "V", "V", "V", "Pd", "V", "V", "V", "V", "V", "Pd", "V", "Pd", "V", "V", "V", "V", "Pd", "V", "V", "Pd", "V", "V", "V", "V", "Pd", "V", "V", "Pd", "V"], "cartesian_positions_angstrom": [[2.572, 3.892, -15.682], [2.571, 1.296, -15.499], [1.312, 9.241, -15.382], [3.83, 9.241, -15.381], [2.572, 6.6, -15.453], [0.054, 2.865, -14.97], [0.054, 7.038, -14.245], [0.052, 0.732, -13.918], [2.571, 7.706, -13.571], [1.416, 4.901, -13.586], [3.728, 4.901, -13.586], [2.571, 2.417, -13.482], [2.569, 10.48, -13.318], [0.051, 9.426, -13.145], [0.054, 2.941, -12.383], [2.516, 10.367, -10.344], [1.263, 8.336, -10.34], [0.004, 10.373, -10.342], [0.0, 6.796, -10.339], [3.776, 8.341, -10.342], [2.52, 3.236, -10.342], [3.769, 4.776, -10.346], [1.261, 1.205, -10.338], [2.518, 6.8, -10.338], [1.264, 4.777, -10.347], [3.782, 1.207, -10.337], [-0.002, 3.274, -10.312], [0.002, 9.777, -9.422], [3.777, 8.924, -9.416], [1.261, 8.924, -9.418], [-0.0, 6.213, -9.416], [2.518, 9.782, -9.42], [1.265, 1.791, -9.415], [3.777, 5.36, -9.42], [1.259, 5.36, -9.42], [2.519, 6.212, -9.416], [3.777, 1.792, -9.414], [2.52, 2.648, -9.419], [0.003, 2.639, -9.402], [0.001, 7.125, -8.185], [1.26, 8.011, -8.189], [-0.001, -0.0, -8.185], [2.519, 7.126, -8.185], [3.778, 8.012, -8.186], [2.517, -0.0, -8.182], [2.52, 3.562, -8.194], [1.259, 4.447, -8.189], [3.778, 4.448, -8.19], [1.258, 0.885, -8.182], [3.775, 0.884, -8.183], [-0.0, 3.561, -8.187], [5.04, 9.789, -6.924], [-0.003, 6.232, -6.923], [2.513, 6.23, -6.926], [1.263, 8.898, -6.923], [2.519, 9.791, -6.92], [3.778, 8.901, -6.921], [1.254, 5.339, -6.926], [2.518, 2.673, -6.924], [3.78, 1.78, -6.925], [3.774, 5.34, -6.926], [1.257, 1.782, -6.925], [-0.0, 2.674, -6.92], [2.517, 7.12, -5.666], [1.258, 8.008, -5.666], [-0.001, 7.12, -5.664], [0.0, 0.0, -5.666], [1.256, 4.454, -5.663], [2.517, 0.002, -5.665], [3.776, 0.891, -5.665], [3.776, 8.009, -5.667], [1.259, 0.894, -5.665], [3.777, 4.456, -5.663], [2.518, 3.564, -5.666], [5.033, 3.562, -5.664], [2.518, 2.672, -4.407], [5.036, 6.233, -4.406], [1.259, 5.343, -4.403], [3.777, 1.78, -4.407], [1.257, 1.782, -4.405], [2.516, 9.794, -4.407], [2.517, 6.232, -4.406], [1.26, 8.9, -4.409], [3.777, 5.345, -4.403], [-0.001, 2.675, -4.405], [-0.001, 9.791, -4.407], [3.773, 8.901, -4.409], [0.0, 7.121, -3.147], [3.777, 4.451, -3.147], [0.0, 0.0, -3.147], [3.777, 8.011, -3.147], [0.0, 3.561, -3.147], [3.777, 0.89, -3.147], [2.518, 7.121, -3.147], [1.259, 4.451, -3.147], [2.518, 0.0, -3.147], [1.259, 8.011, -3.147], [2.518, 3.561, -3.147], [1.259, 0.89, -3.147], [1.259, 8.902, -1.888], [0.0, 6.231, -1.888], [1.259, 1.78, -1.888], [0.0, 9.792, -1.888], [1.259, 5.341, -1.888], [0.0, 2.67, -1.888], [3.777, 8.902, -1.888], [2.518, 6.231, -1.888], [3.777, 1.78, -1.888], [2.518, 9.792, -1.888], [3.777, 5.341, -1.888], [2.518, 2.67, -1.888], [2.518, 0.0, -0.629], [1.259, 8.011, -0.629], [2.518, 3.561, -0.629], [1.259, 0.89, -0.629], [2.518, 7.121, -0.629], [1.259, 4.451, -0.629], [0.0, 0.0, -0.629], [3.777, 8.011, -0.629], [0.0, 3.561, -0.629], [3.777, 0.89, -0.629], [0.0, 7.121, -0.629], [3.777, 4.451, -0.629], [3.777, 1.78, 0.629], [2.518, 9.792, 0.629], [3.777, 5.341, 0.629], [2.518, 2.67, 0.629], [3.777, 8.902, 0.629], [2.518, 6.231, 0.629], [1.259, 1.78, 0.629], [0.0, 9.792, 0.629], [1.259, 5.341, 0.629], [0.0, 2.67, 0.629], [1.259, 8.902, 0.629], [0.0, 6.231, 0.629], [0.0, 3.561, 1.888], [3.777, 0.89, 1.888], [0.0, 7.121, 1.888], [3.777, 4.451, 1.888], [0.0, 0.0, 1.888], [3.777, 8.011, 1.888], [2.518, 3.561, 1.888], [1.259, 0.89, 1.888], [2.518, 7.121, 1.888], [1.259, 4.451, 1.888], [2.518, 0.0, 1.888], [1.259, 8.011, 1.888], [1.259, 5.341, 3.147], [0.0, 2.67, 3.147], [1.259, 8.902, 3.147], [0.0, 6.231, 3.147], [1.259, 1.78, 3.147], [0.0, 9.792, 3.147], [3.777, 5.341, 3.147], [2.518, 2.67, 3.147], [3.777, 8.902, 3.147], [2.518, 6.231, 3.147], [3.777, 1.78, 3.147], [2.518, 9.792, 3.147], [5.035, 7.121, 4.405], [2.517, 3.56, 4.408], [5.036, 3.56, 4.408], [2.519, 7.122, 4.406], [-0.002, -0.002, 4.41], [1.258, 8.008, 4.404], [3.775, 0.892, 4.408], [1.259, 4.453, 4.409], [1.259, 0.89, 4.408], [2.518, -0.002, 4.408], [3.777, 8.01, 4.404], [3.776, 4.452, 4.409], [-0.003, 6.232, 5.662], [1.256, 1.78, 5.669], [2.515, 2.672, 5.669], [2.516, 6.231, 5.664], [-0.002, 2.674, 5.67], [1.259, 8.897, 5.662], [3.775, 1.782, 5.669], [1.256, 5.343, 5.67], [3.774, 5.341, 5.669], [2.516, 9.788, 5.666], [5.034, 9.786, 5.668], [3.773, 8.897, 5.662], [5.032, 7.119, 6.918], [1.256, 8.008, 6.921], [1.256, 0.89, 6.928], [1.256, 4.454, 6.93], [2.517, 7.118, 6.922], [2.516, 0.0, 6.921], [2.516, 3.562, 6.928], [3.774, 4.454, 6.93], [3.774, 0.891, 6.927], [5.032, 3.562, 6.93], [3.775, 8.012, 6.921], [5.032, -0.002, 6.926], [0.001, 6.228, 8.18], [1.26, 8.907, 8.178], [1.26, 5.343, 8.193], [3.777, 5.344, 8.194], [2.517, 6.228, 8.189], [2.518, 9.791, 8.183], [3.777, 8.907, 8.181], [-0.001, 2.667, 8.19], [2.516, 2.666, 8.188], [1.257, 1.785, 8.19], [0.001, 9.79, 8.188], [3.777, 1.786, 8.188], [0.001, 7.148, 9.399], [1.262, 7.995, 9.408], [3.776, 4.426, 9.421], [2.519, 7.139, 9.418], [1.258, 4.423, 9.419], [3.775, 7.997, 9.414], [2.518, 3.572, 9.423], [-0.003, 3.571, 9.426], [2.517, 0.021, 9.414], [-0.0, 0.024, 9.416], [1.26, 0.877, 9.423], [3.775, 0.875, 9.419], [5.038, 6.529, 10.32], [3.77, 5.013, 10.345], [1.261, 8.586, 10.328], [1.266, 5.007, 10.345], [3.774, 8.589, 10.334], [2.518, 2.984, 10.346], [2.52, 6.549, 10.34], [2.519, 10.116, 10.337], [-0.004, 2.985, 10.347], [1.265, 1.469, 10.345], [-0.004, 10.109, 10.337], [3.768, 1.467, 10.341], [-0.041, 6.882, 12.384], [-0.039, 0.397, 13.138], [2.477, 10.03, 13.32], [2.476, 7.412, 13.479], [1.319, 4.921, 13.583], [3.63, 4.921, 13.584], [2.476, 2.119, 13.566], [-0.042, 9.094, 13.914], [-0.042, 2.784, 14.235], [-0.047, 6.962, 14.968], [2.475, 3.226, 15.448], [1.215, 0.584, 15.38], [3.733, 0.585, 15.38], [2.474, 8.529, 15.496], [2.47, 5.934, 15.676], [-0.047, 4.851, 15.983], [-0.044, 9.13, 16.528], [-0.044, 2.663, 16.992], [2.474, 9.659, 17.538], [1.195, 7.036, 17.658], [3.751, 7.036, 17.657], [2.473, 1.611, 17.534], [2.474, 4.303, 17.636], [-0.044, 0.593, 18.049], [-0.044, 4.852, 18.631], [-0.045, 9.114, 19.213], [2.474, 5.404, 19.626], [1.195, 2.669, 19.606], [3.751, 2.669, 19.606], [2.473, 8.097, 19.73], [2.473, 10.73, 19.725], [-0.045, 7.042, 20.269], [-0.044, 0.577, 20.736], [-0.044, 4.854, 21.278]]}}, {"contact_face": "(110)", "contact_strains_percent": [5.3, 5.3], "area_angstrom2": 35.9, "formula": "C120H16Pd10V24", "electron_barrier_eV": 4.8, "hole_barrier_eV": 0.5, "interface_energy_J_per_m2": 1.43, "k_mesh": [6, 4, 1], "largest_force_eV_per_angstrom": 0.289, "relaxation_settled": true, "thickest_mixed_layer_angstrom": 0.0, "contact_atoms": 34, "contact_atoms_over_3.6_angstrom_from_the_semiconductors": 30, "structure_from_the_learned_potential": {"lattice_angstrom": [[5.035, 0.0, 0.0], [0.0, 7.121, 0.0], [-0.022, -3.538, 36.958]], "species": ["Pd", "Pd", "V", "V", "V", "V", "V", "V", "Pd", "Pd", "H", "H", "H", "H", "H", "H", "H", "H", "C", "C", "C", "C", "C", "C", "C", "C", "C", "C", "C", "C", "C", "C", "C", "C", "C", "C", "C", "C", "C", "C", "C", "C", "C", "C", "C", "C", "C", "C", "C", "C", "C", "C", "C", "C", "C", "C", "C", "C", "C", "C", "C", "C", "C", "C", "C", "C", "C", "C", "C", "C", "C", "C", "C", "C", "C", "C", "C", "C", "C", "C", "C", "C", "C", "C", "C", "C", "C", "C", "C", "C", "C", "C", "C", "C", "C", "C", "C", "C", "C", "C", "C", "C", "C", "C", "C", "C", "C", "C", "C", "C", "C", "C", "C", "C", "C", "C", "C", "C", "C", "C", "C", "C", "C", "C", "C", "C", "C", "C", "C", "C", "C", "C", "C", "C", "C", "C", "C", "C", "H", "H", "H", "H", "H", "H", "H", "H", "Pd", "Pd", "V", "V", "V", "V", "V", "V", "Pd", "Pd", "V", "V", "V", "V", "V", "V", "Pd", "Pd", "V", "V", "V", "V", "V", "V"], "cartesian_positions_angstrom": [[3.752, 5.176, -15.891], [1.232, 1.695, -15.885], [3.752, 2.602, -15.011], [1.235, 4.279, -15.006], [2.502, 6.996, -14.346], [5.018, 6.992, -14.348], [1.247, 2.608, -13.524], [3.767, 4.274, -13.526], [3.774, 1.566, -12.759], [1.255, 5.291, -12.745], [1.259, 1.218, -10.343], [0.002, 3.242, -10.33], [2.513, 3.247, -10.333], [3.778, 4.768, -10.33], [1.266, 4.767, -10.335], [0.012, 6.805, -10.324], [3.774, 1.206, -10.324], [2.525, 6.808, -10.33], [0.001, 2.652, -9.407], [0.005, 6.211, -9.404], [3.779, 5.359, -9.407], [2.523, 6.217, -9.409], [2.514, 2.656, -9.411], [3.774, 1.808, -9.399], [1.259, 1.799, -9.415], [1.266, 5.363, -9.406], [3.778, 0.889, -8.176], [3.781, 4.451, -8.177], [1.26, 4.451, -8.178], [0.003, 3.565, -8.178], [-0.0, 0.004, -8.176], [2.521, 3.567, -8.182], [2.519, 0.005, -8.177], [1.258, 0.888, -8.184], [3.776, 1.783, -6.917], [3.778, 5.341, -6.917], [2.516, 2.673, -6.922], [0.002, 6.231, -6.917], [1.26, 1.778, -6.921], [2.521, 6.235, -6.915], [1.262, 5.344, -6.92], [0.002, 2.671, -6.921], [2.518, 3.559, -5.662], [3.779, 0.892, -5.66], [1.259, 0.892, -5.66], [0.003, 3.561, -5.662], [0.001, 7.123, -5.66], [1.262, 4.453, -5.663], [3.777, 4.45, -5.659], [2.52, 0.005, -5.658], [2.518, 2.671, -4.404], [1.26, 5.341, -4.403], [3.776, 1.782, -4.401], [3.778, 5.343, -4.402], [1.259, 1.783, -4.402], [-0.0, 2.671, -4.404], [2.518, 6.232, -4.404], [5.038, 6.232, -4.404], [0.0, 0.0, -3.147], [3.777, 4.451, -3.147], [0.0, 3.561, -3.147], [3.777, 0.89, -3.147], [2.518, 0.0, -3.147], [1.259, 4.451, -3.147], [2.518, 3.561, -3.147], [1.259, 0.89, -3.147], [1.259, 1.78, -1.888], [0.0, 6.231, -1.888], [1.259, 5.341, -1.888], [0.0, 2.67, -1.888], [3.777, 1.78, -1.888], [2.518, 6.231, -1.888], [3.777, 5.341, -1.888], [2.518, 2.67, -1.888], [2.518, 3.561, -0.629], [1.259, 0.89, -0.629], [2.518, 0.0, -0.629], [1.259, 4.451, -0.629], [0.0, 3.561, -0.629], [3.777, 0.89, -0.629], [0.0, 0.0, -0.629], [3.777, 4.451, -0.629], [3.777, 5.341, 0.629], [2.518, 2.67, 0.629], [3.777, 1.78, 0.629], [2.518, 6.231, 0.629], [1.259, 5.341, 0.629], [0.0, 2.67, 0.629], [1.259, 1.78, 0.629], [0.0, 6.231, 0.629], [0.0, 0.0, 1.888], [3.777, 4.451, 1.888], [0.0, 3.561, 1.888], [3.777, 0.89, 1.888], [2.518, 0.0, 1.888], [1.259, 4.451, 1.888], [2.518, 3.561, 1.888], [1.259, 0.89, 1.888], [1.259, 1.78, 3.147], [0.0, 6.231, 3.147], [1.259, 5.341, 3.147], [0.0, 2.67, 3.147], [3.777, 1.78, 3.147], [2.518, 6.231, 3.147], [3.777, 5.341, 3.147], [2.518, 2.67, 3.147], [2.516, -0.002, 4.406], [5.034, 3.559, 4.405], [2.515, 3.561, 4.402], [1.259, 0.892, 4.406], [1.256, 4.45, 4.402], [5.035, -0.001, 4.407], [3.775, 4.448, 4.4], [3.775, 0.89, 4.405], [2.522, 6.225, 5.661], [2.516, 2.67, 5.659], [1.254, 1.784, 5.664], [3.78, 5.334, 5.661], [5.03, 2.673, 5.664], [1.262, 5.336, 5.663], [5.038, 6.227, 5.665], [3.774, 1.778, 5.666], [2.517, -0.004, 6.921], [1.26, 0.884, 6.92], [5.031, 3.56, 6.928], [2.514, 3.558, 6.924], [1.256, 4.444, 6.924], [3.772, 4.443, 6.922], [5.034, 0.003, 6.923], [3.773, 0.884, 6.926], [1.256, 1.796, 8.148], [2.517, 6.209, 8.152], [5.034, 2.648, 8.155], [1.257, 5.361, 8.147], [2.515, 2.644, 8.151], [3.777, 1.798, 8.153], [5.033, 6.21, 8.15], [3.775, 5.359, 8.147], [1.259, 1.194, 9.071], [1.26, 4.77, 9.07], [2.511, 3.234, 9.074], [-0.007, 3.237, 9.079], [2.515, 6.801, 9.074], [-0.002, 6.804, 9.069], [3.781, 4.758, 9.072], [3.777, 1.214, 9.079], [3.744, 5.298, 11.492], [1.225, 1.595, 11.506], [1.221, 4.291, 12.276], [3.74, 2.627, 12.276], [2.476, 7.011, 13.09], [4.993, 7.013, 13.092], [3.728, 4.296, 13.764], [1.211, 2.618, 13.766], [3.726, 1.71, 14.636], [1.209, 5.198, 14.641], [3.73, 6.146, 15.372], [1.21, 0.763, 15.37], [2.473, 3.453, 16.255], [4.988, 3.453, 16.253], [1.212, 6.094, 17.104], [3.729, 0.818, 17.103], [3.728, 5.235, 17.854], [1.209, 1.678, 17.855], [3.73, 2.536, 18.604], [1.212, 4.377, 18.608], [2.474, 7.018, 19.45], [4.99, 7.014, 19.45], [1.215, 2.589, 20.337], [3.729, 4.33, 20.341]]}, "structure_relaxed_in_r2scan": {"lattice_angstrom": [[5.035, 0.0, 0.0], [0.0, 7.121, 0.0], [-0.018, -3.528, 36.869]], "species": ["Pd", "Pd", "V", "V", "V", "V", "V", "V", "Pd", "Pd", "H", "H", "H", "H", "H", "H", "H", "H", "C", "C", "C", "C", "C", "C", "C", "C", "C", "C", "C", "C", "C", "C", "C", "C", "C", "C", "C", "C", "C", "C", "C", "C", "C", "C", "C", "C", "C", "C", "C", "C", "C", "C", "C", "C", "C", "C", "C", "C", "C", "C", "C", "C", "C", "C", "C", "C", "C", "C", "C", "C", "C", "C", "C", "C", "C", "C", "C", "C", "C", "C", "C", "C", "C", "C", "C", "C", "C", "C", "C", "C", "C", "C", "C", "C", "C", "C", "C", "C", "C", "C", "C", "C", "C", "C", "C", "C", "C", "C", "C", "C", "C", "C", "C", "C", "C", "C", "C", "C", "C", "C", "C", "C", "C", "C", "C", "C", "C", "C", "C", "C", "C", "C", "C", "C", "C", "C", "C", "C", "H", "H", "H", "H", "H", "H", "H", "H", "Pd", "Pd", "V", "V", "V", "V", "V", "V", "Pd", "Pd", "V", "V", "V", "V", "V", "V", "Pd", "Pd", "V", "V", "V", "V", "V", "V"], "cartesian_positions_angstrom": [[3.748, 5.155, -15.848], [1.224, 1.663, -15.843], [3.743, 2.624, -14.982], [1.229, 4.198, -14.988], [2.498, 6.969, -14.276], [5.015, 6.964, -14.275], [1.249, 2.492, -13.483], [3.768, 4.331, -13.481], [3.772, 1.594, -12.699], [1.256, 5.197, -12.695], [1.26, 1.204, -10.345], [-0.002, 3.238, -10.329], [2.514, 3.242, -10.342], [3.772, 4.779, -10.348], [1.258, 4.768, -10.354], [0.001, 6.802, -10.341], [3.772, 1.21, -10.341], [2.511, 6.802, -10.344], [-0.0, 2.648, -9.407], [-0.0, 6.213, -9.42], [3.773, 5.366, -9.422], [2.511, 6.213, -9.423], [2.512, 2.651, -9.42], [3.772, 1.803, -9.411], [1.257, 1.793, -9.422], [1.256, 5.359, -9.421], [3.775, 0.885, -8.185], [3.771, 4.452, -8.194], [1.257, 4.446, -8.191], [-0.006, 3.568, -8.185], [-0.003, -0.001, -8.187], [2.516, 3.563, -8.191], [2.518, -0.001, -8.189], [1.257, 0.881, -8.19], [3.775, 1.784, -6.925], [3.776, 5.341, -6.928], [2.513, 2.671, -6.928], [-0.0, 6.232, -6.923], [1.256, 1.775, -6.927], [2.515, 6.229, -6.925], [1.256, 5.337, -6.924], [0.001, 2.671, -6.926], [2.515, 3.555, -5.666], [3.775, 0.891, -5.668], [1.26, 0.888, -5.666], [-0.003, 3.562, -5.668], [-0.002, 7.122, -5.665], [1.259, 4.449, -5.666], [3.771, 4.451, -5.668], [2.519, -0.003, -5.666], [2.518, 2.666, -4.405], [1.256, 5.339, -4.407], [3.778, 1.778, -4.407], [3.774, 5.34, -4.408], [1.257, 1.779, -4.408], [-0.001, 2.671, -4.409], [2.514, 6.229, -4.407], [5.033, 6.23, -4.406], [0.0, 0.0, -3.147], [3.777, 4.451, -3.147], [0.0, 3.561, -3.147], [3.777, 0.89, -3.147], [2.518, 0.0, -3.147], [1.259, 4.451, -3.147], [2.518, 3.561, -3.147], [1.259, 0.89, -3.147], [1.259, 1.78, -1.888], [0.0, 6.231, -1.888], [1.259, 5.341, -1.888], [0.0, 2.67, -1.888], [3.777, 1.78, -1.888], [2.518, 6.231, -1.888], [3.777, 5.341, -1.888], [2.518, 2.67, -1.888], [2.518, 3.561, -0.629], [1.259, 0.89, -0.629], [2.518, 0.0, -0.629], [1.259, 4.451, -0.629], [0.0, 3.561, -0.629], [3.777, 0.89, -0.629], [0.0, 0.0, -0.629], [3.777, 4.451, -0.629], [3.777, 5.341, 0.629], [2.518, 2.67, 0.629], [3.777, 1.78, 0.629], [2.518, 6.231, 0.629], [1.259, 5.341, 0.629], [0.0, 2.67, 0.629], [1.259, 1.78, 0.629], [0.0, 6.231, 0.629], [0.0, 0.0, 1.888], [3.777, 4.451, 1.888], [0.0, 3.561, 1.888], [3.777, 0.89, 1.888], [2.518, 0.0, 1.888], [1.259, 4.451, 1.888], [2.518, 3.561, 1.888], [1.259, 0.89, 1.888], [1.259, 1.78, 3.147], [0.0, 6.231, 3.147], [1.259, 5.341, 3.147], [0.0, 2.67, 3.147], [3.777, 1.78, 3.147], [2.518, 6.231, 3.147], [3.777, 5.341, 3.147], [2.518, 2.67, 3.147], [2.515, 0.001, 4.406], [5.037, 3.562, 4.405], [2.52, 3.563, 4.405], [1.256, 0.892, 4.408], [1.261, 4.452, 4.407], [5.035, -0.0, 4.408], [3.779, 4.452, 4.407], [3.776, 0.89, 4.407], [2.515, 6.235, 5.666], [2.518, 2.674, 5.662], [1.256, 1.787, 5.663], [3.773, 5.343, 5.664], [5.031, 2.676, 5.666], [1.257, 5.344, 5.663], [5.033, 6.232, 5.666], [3.776, 1.779, 5.666], [2.515, 0.007, 6.926], [1.256, 0.89, 6.924], [5.04, 3.567, 6.928], [2.518, 3.567, 6.922], [1.261, 4.453, 6.928], [3.779, 4.447, 6.928], [5.034, 0.005, 6.926], [3.775, 0.888, 6.93], [1.258, 1.805, 8.151], [2.516, 6.213, 8.154], [5.032, 2.652, 8.154], [1.254, 5.365, 8.158], [2.52, 2.651, 8.147], [3.777, 1.797, 8.162], [5.03, 6.216, 8.157], [3.774, 5.361, 8.156], [1.256, 1.21, 9.08], [1.254, 4.778, 9.084], [2.517, 3.24, 9.071], [-0.002, 3.243, 9.076], [2.515, 6.801, 9.075], [-0.008, 6.804, 9.079], [3.775, 4.768, 9.087], [3.78, 1.205, 9.083], [3.746, 5.221, 11.447], [1.226, 1.629, 11.452], [1.224, 4.359, 12.233], [3.74, 2.52, 12.234], [2.476, 6.995, 13.026], [4.993, 6.999, 13.028], [3.728, 4.227, 13.742], [1.208, 2.654, 13.737], [3.725, 1.692, 14.597], [1.211, 5.187, 14.6], [3.728, 6.175, 15.317], [1.207, 0.704, 15.316], [2.47, 3.438, 16.189], [4.987, 3.439, 16.188], [1.21, 6.081, 17.052], [3.728, 0.8, 17.052], [3.728, 5.22, 17.811], [1.211, 1.66, 17.812], [3.728, 2.521, 18.57], [1.21, 4.361, 18.571], [2.47, 7.0, 19.434], [4.988, 6.999, 19.433], [1.211, 2.618, 20.306], [3.722, 4.266, 20.308]]}}], "notes_on_the_results": {"notes": ["at hole barriers under 0.59 eV the Fermi level is inside r²SCAN's own valence band, whose holes may hold the barrier up", "the search could add or remove atoms at the chemical potentials given, as if from a reservoir, and the interface energy includes what that gained; had the two crystals been their only source, with pure elements left over, the same cells would give 1.54 J/m², or less if those elements reacted in turn"]}, "run_times": ["structure search with the learned potential PET-MAD, 2 runs (170 to 265 atoms): 1,302 to 2,242 s each on 16 vCPUs (AMD EPYC).", "r²SCAN relaxation in our DFT code, 2 runs (170 to 265 atoms): 361 to 667 s each on 16 vCPUs (AMD EPYC, Intel Xeon).", "r²SCAN single point in our DFT code, 2 runs (170 to 265 atoms): 318 to 1,433 s each on 16 vCPUs (AMD EPYC)."]}